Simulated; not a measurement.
{"formula": "HfMn2", "space_group": "R-3m", "property": "plasma frequency and Fermi velocity", "method": {"name": "r²SCAN", "program": "The DFT code and BoltzTraP2 26.3.1", "known_error": "In our tests on 28 metals, its plasma frequencies missed the measured ones by 13% in the median and were mostly too high, most of all in the magnets Fe and FeSn, at 1.7 and 2.6 times the measured."}, "notes": ["BoltzTraP2 interpolated the bands from 231 irreducible k-points. The sums over the Fermi surface are at 300 K, without spin–orbit coupling. The plasma frequency is Drude's, unscreened. All electrons are taken to have one mean free path λ, which isn't calculated. Correlations that make electrons heavier are left out.", "These are the figures of the magnetic order that is given, and can change much with that order.", "The remaining notes are on the crystal's structure and ground state.", "r²SCAN can give a metal moments that are too large, or that the real one lacks, and can choose the wrong order."], "values": {"plasma_frequency_eV": 3.4, "rms_fermi_velocity_1e5_m_per_s": 3.31, "resistivity_times_mean_free_path_1e-16_ohm_m2": 15.4, "lowest_plasma_frequency_eV": 3.21, "highest_plasma_frequency_eV": 3.75, "resistivity_times_mean_free_path_along_best_axis_1e-16_ohm_m2": 12.8, "resistivity_times_mean_free_path_along_worst_axis_1e-16_ohm_m2": 17.1, "spin_polarisation_of_current_percent": 50}, "structure": {"cell": {"a": 5.185, "c": 12.025}, "sites": [["Hf", "6c", 0, 0, 0.3744], ["Mn", "3a", 0, 0, 0], ["Mn", "9d", 0.5, 0, 0.5]], "relaxed_in": "r²SCAN", "starting_structure": "a calculated one from the Open Quantum Materials Database"}, "ground_state": {"method": "r²SCAN", "program": "dft", "energy_above_hull_meV_per_atom": 40, "magnetic_order": "ferrimagnetic"}, "notes_on_the_results": {"notes": ["The plasma frequency is 3.21 eV in the ab plane and 3.75 along c, with a root mean square of 3.40.", "The resistivity times λ is 17.1 × 10⁻¹⁶ Ω m² in the ab plane and 12.8 along c, with a harmonic mean of 15.4.", "The mean plasma frequency is 2.95 eV for the majority spin and 1.69 eV for the minority spin, which add in squares. In these sums the two spins have 0.43 and 0.20 states per eV and atom, with root-mean-square velocities of 3.46 and 2.95 × 10⁵ m/s. With one relaxation time, the current's spin polarisation is 50%, in favour of the majority spin.", "The remaining notes are on the crystal's structure and ground state.", "The crystal's relaxation began in space group Fd-3m with 6 atoms in the primitive cell, and didn't keep that symmetry.", "The crystal lies 40 meV per atom above another structure of this formula, a measured one (COD 1523075) in space group P6_3/mmc."]}, "run_times": {"this_property": ["r²SCAN single point with band energies, 3 runs (6 atoms, 1,024 k-points, spin-polarised): from 14 s (bands at 85 k-points) to 21 s (bands at 320 k-points) on 16 vCPUs (Intel Xeon), summing to 50 s.", "BoltzTraP2, band interpolation and Boltzmann transport, 2 runs (6 atoms, 10 bands): 6 s (85 irreducible k-points) and 8 s (231 irreducible k-points) on 4 vCPUs (AMD EPYC).", "Together these used 14 vCPU-minutes."]}}